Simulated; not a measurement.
{"formula": "Ba3In2O5Te", "space_group": "P4/mmm", "property": "Seebeck coefficient against doping and temperature", "of": {"carriers": "electrons"}, "method": {"name": "Boltzmann equation at a constant relaxation time, on HSE06's bands with spin–orbit coupling, as our own script fitted them to its levels and r²SCAN's", "program": "The DFT code and BoltzTraP2 26.3.1", "known_error": "In our tests on five undoped semimetals at 300 K, it had the wrong sign in two, and missed the measured coefficients by 8 to 79 μV/K, while it gave another, Fe₂VAl, a false gap of about 1 eV. In later tests with the DFT code on ScAs and WSi₂, whose bands overlap by over 1 eV, it had the right signs, and missed their small coefficients by up to 7 μV/K. In our tests on 16 doped crystals with gaps under 1 eV in r²SCAN, it missed 66 measured coefficients by 20 μV/K in the median, and nine in ten by under 70. Our checks add no k-points between the lines that a note describes, so a value can occasionally be off by several times what they show, above all where many bands cross near an edge, as in a supercell."}, "notes": ["The undoped values hang on the gap, and the coefficient above all on the assumption that electrons and holes have the same relaxation time. At 300 K they hold only for a perfect crystal, since a real one's defects can outnumber so few carriers.", "Each mass is that of one parabolic band with as many electrons and the same conductivity or Seebeck coefficient. Those are of the electrons alone, and count the undoped crystal's own among them.", "The values without an axis are for grains of all orientations side by side.", "While one sign of carrier conducts, the coefficient depends on how the relaxation time changes with energy, and not on its length. The second set of values has scattering in proportion to the density of states, which in doped crystals missed measurements by more, nearly always falling short, and sometimes had the wrong sign.", "The highest power factor is sought among the dopings of 10¹⁷ to 10²¹ per cm³ that give the coefficient the carriers' own sign, and leave the Fermi level within 0.5 eV of the gap.", "Doping only moves the Fermi level in the static crystal's bands, which is crude at 10²¹ per cm³. Phonon drag and polarons are left out, and whether the crystal can be so doped or so heated isn't calculated.", "The remaining notes are on the crystal's structure and ground state.", "The gap of an oxide of Zn, Cd, In or tetravalent Sn in r²SCAN is often half the real one.", "With spin–orbit coupling a gap in r²SCAN is usually too narrow, so it needn't be nearer the real one than the gap without."], "caution": "Some of these results are doubtful; see the notes after them.", "values": {"net_doping_per_cm3": [1e+18, 1e+19, 1e+20, 1e+21], "seebeck_coefficient_microvolt_per_K": {"300 K": [-301, -126, -33, null], "600 K": [-333, -202, -66, null], "900 K": [-189, -228, -95, null]}, "seebeck_coefficient_with_scattering_by_density_of_states_microvolt_per_K": {"300 K": [-254, -90, -17, null], "600 K": [-322, -156, -35, null], "900 K": [-264, -193, -55, null]}, "seebeck_coefficient_by_axis_microvolt_per_K": {"a": {"300 K": [-300, -126, -34, null], "600 K": [-309, -202, -67, null], "900 K": [-125, -219, -97, null]}, "c": {"300 K": [-301, -126, -32, null], "600 K": [-377, -201, -64, null], "900 K": [-330, -244, -92, null]}}, "conductivity_over_relaxation_time_1e18_per_ohm_m_s": {"300 K": [0.12, 1.2, 10, null], "600 K": [0.14, 1.2, 10, null], "900 K": [0.51, 1.2, 10, null]}, "conductivity_over_relaxation_time_by_axis_1e18_per_ohm_m_s": {"a": {"300 K": [0.12, 1.1, 9.8, null], "600 K": [0.14, 1.1, 9.7, null], "900 K": [0.53, 1.2, 9.5, null]}, "c": {"300 K": [0.14, 1.3, 11, null], "600 K": [0.15, 1.3, 11, null], "900 K": [0.48, 1.3, 11, null]}}, "undoped_seebeck_coefficient_microvolt_per_K": {"300 K": -369, "600 K": -217, "900 K": -161}, "undoped_seebeck_coefficient_with_scattering_by_density_of_states_microvolt_per_K": {"300 K": -699, "600 K": -377, "900 K": -271}, "undoped_seebeck_coefficient_by_axis_microvolt_per_K": {"a": {"300 K": -201, "600 K": -119, "900 K": -86}, "c": {"300 K": -796, "600 K": -457, "900 K": -342}}, "undoped_conductivity_over_relaxation_time_1e18_per_ohm_m_s": {"300 K": 0.0005, "600 K": 0.07, "900 K": 0.47}, "undoped_conductivity_over_relaxation_time_by_axis_1e18_per_ohm_m_s": {"a": {"300 K": 0.00054, "600 K": 0.074, "900 K": 0.49}, "c": {"300 K": 0.00042, "600 K": 0.061, "900 K": 0.41}}, "undoped_carriers_of_each_sign_per_cm3": {"300 K": 3100000000000000.0, "600 K": 4.6e+17, "900 K": 3.3e+18}, "fermi_level_above_the_conduction_band_bottom_eV": {"300 K": [-0.02, 0.07, 0.32, null], "600 K": [-0.09, 0.04, 0.31, null], "900 K": [-0.1, 0.0, 0.3, null]}, "conductivity_mass_in_electron_masses": {"300 K": [0.23, 0.23, 0.27, null], "600 K": [0.24, 0.24, 0.28, null], "900 K": [0.25, 0.25, 0.28, null]}, "seebeck_mass_in_electron_masses": {"300 K": [0.22, 0.22, 0.24, null], "600 K": [0.23, 0.23, 0.24, null], "900 K": [0.23, 0.23, 0.24, null]}, "highest_power_factor_over_relaxation_time_1e10_W_per_m_K2_s": {"300 K": 1.9, "600 K": 5.3, "900 K": 9.5}, "doping_at_that_power_factor_per_cm3": {"300 K": 9e+18, "600 K": 3e+19, "900 K": 5e+19}, "seebeck_coefficient_at_that_power_factor_microvolt_per_K": {"300 K": -134, "600 K": -134, "900 K": -130}, "gap_of_these_bands_eV": 0.42}, "structure": {"cell": {"a": 4.266, "c": 11.963}, "sites": [["Ba", "1a", 0, 0, 0], ["Ba", "2g", 0, 0, 0.3347], ["In", "2h", 0.5, 0.5, 0.1727], ["O", "1c", 0.5, 0.5, 0], ["O", "4i", 0, 0.5, 0.1942], ["Te", "1d", 0.5, 0.5, 0.5]], "relaxed_in": "r²SCAN", "starting_structure": "a calculated one, made by putting other elements into a structure from the Materials Project or the Crystallography Open Database and relaxing it with the learned potential PET-OMat"}, "ground_state": {"method": "r²SCAN", "program": "dft", "energy_above_hull_meV_per_atom": 0, "magnetic_order": "none"}, "notes_on_the_results": {"notes": ["The bands are r²SCAN's, corrected by a fit to HSE06's own levels at 46 k-points. Near the edges the fit misses a point that is left out of it by about 1 meV, on average.", "The bands have a gap of 0.42 eV, against a gap of 0.03 eV in r²SCAN with spin–orbit coupling. HSE06 was made self-consistent on a thin k-mesh, which can widen a narrow gap by about 0.05 eV.", "Within 0.3 eV of their bottom, the conduction bands have minima at Γ (one valley).", "The sums count the calculated bands' states within 1.2 eV of the band edges, with BoltzTraP2's limit on the Fermi function's argument (fd._FD_XMAX) set to 60. For the second set, our script finds the mean squared velocity at each energy in bins of 0.005 meV, on up to eight randomly shifted k-meshes.", "BoltzTraP2 interpolated the bands from 453 k-points that symmetry leaves distinct, and misses further points near the edges by about 1 meV. The crystal's lattice planes lie up to 12.0 Å apart, so each k-point near a band edge was put on a line of 16 across the zone, at right angles to those planes. As a check, the sums were repeated with lines of half as many, and with a Fourier series that is smoother from one line to the next, each time with other random shifts. That changes the given tables of Seebeck coefficients and conductivities by 1% or less, with a coefficient's size taken as at least 86 μV/K and at most 500.", "The undoped crystal's own electrons and holes change the coefficient by 10 μV/K or more up to 10¹⁸ per cm³ at 600 K and up to 10¹⁹ at 900 K, and the second set's often at heavier doping and lower temperature too. Those values hang on the gap, and on giving electrons and holes the same relaxation time.", "A null Seebeck coefficient at one doping is where the Fermi level would lie over 0.5 eV beyond the gap, which wasn't calculated."]}, "run_times": {"this_property": ["r²SCAN+SOC single point with band energies, 6 runs (11 atoms, 100 k-points): from 4 s (bands at 5 k-points) to 18 s (bands at 47 k-points) on 16 vCPUs, summing to 60 s.", "Gaussian-process model of a hybrid's correction to the bands, 3 runs: 1 s each on 4 vCPUs (Intel Xeon), summing to 3 s.", "HSE06+SOC single point with band energies, 2 runs (11 atoms, 16 k-points, light settings): 40 s (bands at 18 k-points) and 3.1 min (bands at 22 k-points) on 16 vCPUs.", "r²SCAN+SOC single point with band energies, 3 runs (11 atoms, 100 k-points, bands at 105 k-points): 45 to 50 s each on 16 vCPUs (Intel Xeon), summing to 2.4 min.", "BoltzTraP2, band interpolation and Boltzmann transport, 3 runs (11 atoms, 4 bands): from 6 s (249 irreducible k-points) to 11 s (453 irreducible k-points) on 4 vCPUs (AMD EPYC), summing to 26 s.", "BoltzTraP2, band interpolation and search for valleys (11 atoms, 4 bands, 144 irreducible k-points): 2 s on 4 vCPUs (AMD EPYC).", "Together these used 2.0 vCPU-hours."]}}